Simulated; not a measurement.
{"formula": "SiC", "space_group": "P6_3mc", "property": "a dopant's or impurity's charge states, levels and formation energy", "of": {"defect": "interstitial Mn"}, "series": ["Guests between the atoms in SiC (P6_3mc)", "Mn between the atoms in different crystals"], "results": {"r²SCAN": {"method": {"name": "r²SCAN supercell at one k-point, searched from several starting structures in PBEsol, corrected for its size, and set against HSE06's band edges, with the energies of the states that are stable or nearly so from a larger supercell of 184 atoms", "program": "VASP 6.6.1 for the supercells and the alignment of the band edges, and our DFT code for the host's permittivities, gap in HSE06 and competing phases, with our own scripts for the search, the relaxations and the size correction", "known_error": "As it's run here, against 10 measured levels of interstitials (all in Si or Ge), this method was 0.08 eV off on average, or 7% of the gap (18% at worst), where guessing mid-gap is 27% off. Any that it didn't find in the gap (2) count as at its edge. That passed our mark. The tests of the method as it's run here weren't blind: the calculation, and our rules for which values count, were refined after results on those cases had been seen, though nothing was fitted to them. Formation energies were checked only for 8 interstitial 3d metals in Si, and were 0.43 eV (16%) from measured ones on average, and mostly too low.", "formation_energies": "They are VASP's, all lowered by 0.06 eV, which is our DFT code's difference from it on single points at a charge of +1, each with its own elements. That is because VASP's PAW files here are lighter."}, "values": {"host_band_gap_in_HSE06_eV": 3.14, "stable_charges": [2, 1, 0, -1], "further_charges_may_be_stable": true, "transition_levels": [{"charges": "+2/+1", "above_valence_band_eV": 0.98, "below_conduction_band_eV": 2.15}, {"charges": "+1/0", "above_valence_band_eV": 2.49, "below_conduction_band_eV": 0.65}, {"charges": "0/-1", "above_valence_band_eV": 2.59, "below_conduction_band_eV": 0.54}], "formation_energy_with_fermi_level_at_valence_band_top_eV": {"+4": 3.5, "+3": 2.94, "+2": 2.83, "+1": 3.82, "0": 6.3, "-1": 8.9, "-2": 12.08, "-3": 15.64}, "formation_energy_with_fermi_level_in_mid_gap_eV": 5.39, "growth_for_these_energies": {"favours_the_defect": "most", "chemical_potentials_from_elements_at_0_K_eV": {"Mn": -0.39}, "in_equilibrium_with": ["elemental C", "solid Mn₅Si₃ from the Materials Project"]}, "unpaired_electrons": {"+2": 1, "+1": 0, "0": 3, "-1": 2}}, "bader_charges": {"method": "Bader's partition of r²SCAN's density in our DFT code, on VASP's structures and spins, in units of e. They are usually much smaller than formal charges.", "by_the_cell's_charge": {"+1": {"guest": 0.26, "nearest_neighbours": [{"element": "Si", "count": 3, "mean_charge": 2.82, "in_the_perfect_crystal": 2.89}, {"element": "C", "count": 6, "mean_charge": -2.78, "in_the_perfect_crystal": -2.89}]}, "0": {"guest": 0.34, "nearest_neighbours": [{"element": "Si", "count": 6, "mean_charge": 2.77, "in_the_perfect_crystal": 2.89}, {"element": "C", "count": 4, "mean_charge": -2.79, "in_the_perfect_crystal": -2.89}]}, "−1": {"guest": -0.03, "nearest_neighbours": [{"element": "Si", "count": 6, "mean_charge": 2.76, "in_the_perfect_crystal": 2.89}, {"element": "C", "count": 4, "mean_charge": -2.83, "in_the_perfect_crystal": -2.89}]}}}, "second_code": {"method": "Our DFT code repeated the stable states in r²SCAN as single points on VASP's structures and spins, with its own PAW files and its own energies of the elements. It then searched each for a lower electronic state, with the spin free and the atoms held. The structures, the band edges, any change in a larger supercell and any hydrogen-like estimate are taken from the first calculation, so those aren't checked.", "levels_above_valence_band": {"(+2/+1)": {"VASP_eV": 0.98, "dft_eV": 1.01, "difference_as_percent_of_the_gap": 0.9}, "(+1/0)": {"VASP_eV": 2.49, "dft_eV": 2.5, "difference_as_percent_of_the_gap": 0.4}, "(0/−1)": {"VASP_eV": 2.59, "dft_eV": 2.59, "difference_as_percent_of_the_gap": -0.3}}, "formation_energy_from_the_elements_in_mid_gap": {"VASP_eV": 5.06, "dft_eV": 5.0, "difference_as_percent": -1.1}, "search_by_charge": {"+2": "It found no state more than 0.05 eV lower.", "+1": "It found no state more than 0.05 eV lower.", "0": "It found no state more than 0.05 eV lower.", "−1": "It found no state more than 0.05 eV lower."}}, "g0w0": {"method": "Our DFT code ran G₀W₀ from r²SCAN, without spin–orbit coupling, on the host's own cell, with a k-mesh of 6×6×2, and on the defect's closed shells, with the supercell's 96 sites and one k-point. A closed shell's quasiparticle gives the level with the atoms held, and our own code corrects that for the cell's size, taking its charge as a point. VASP's energy of the relaxation that follows is added where an electron leaves, and subtracted where one arrives. A level that takes several electrons at once is the mean of its steps. These levels weren't converged in the cell's size or checked against measurements, and a d or f level can depend strongly on the functional from which G₀W₀ starts.", "host's_gap_eV": 3.47, "levels": {"(+2/+1)": {"r²SCAN's_level_as_percent_of_HSE06's_gap": 31, "G₀W₀'s_level_above_its_valence_band_eV": 1.01, "as_percent_of_its_gap": 29, "steps": [{"from_charge": 1, "to_charge": 2, "G₀W₀'s_level_with_the_atoms_held_eV": 0.64, "r²SCAN's_relaxation_energy_eV": 0.35, "change_in_a_larger_supercell_eV": 0.02}]}}}}, "HSE06": {"method": {"name": "HSE06 supercell at one k-point, with the atoms relaxed from where r²SCAN left them after a search in PBEsol, and corrected for its size, with r²SCAN's changes of energy in a larger supercell of 184 atoms", "program": "Our DFT code, after the semilocal runs in VASP 6.6.1, with our own scripts for the search, the relaxations and the size correction", "known_error": "As it's run here, against 9 measured levels of interstitials (all in Si or Ge), this method was 0.13 eV off on average, or 12% of the gap (28% at worst), where guessing mid-gap is 26% off. Any that it didn't find in the gap (2) count as at its edge. That missed our pass mark, since it lacked over a fifth of the levels. It gave no value for 1 more. The tests of the method as it's run here weren't blind: the calculation, and our rules for which values count, were refined after results on those cases had been seen, though nothing was fitted to them."}, "values": {"host_band_gap_eV": 3.14, "stable_charges": [2, 1, 0, -1], "transition_levels": [{"charges": "+2/+1", "above_valence_band_eV": 0.96, "below_conduction_band_eV": 2.18}, {"charges": "+1/0", "above_valence_band_eV": 2.56, "below_conduction_band_eV": 0.58}, {"charges": "0/-1", "above_valence_band_eV": 2.74, "below_conduction_band_eV": 0.4}], "capture_of_a_carrier": {"charge_before": -1, "captures": "hole", "zero_phonon_line_eV": 2.74, "relaxation_energy_eV": 0.37, "mean_phonon_energy_meV": 87, "huang_rhys_factor": 4.3, "classical_barrier_to_nonradiative_capture_eV": 3.8, "emission_peak_if_radiative_eV": 2.37, "emission_width_at_300_K_eV": 0.44}}}, "DD-RSH-CAM": {"method": {"name": "DD-RSH-CAM supercell at one k-point, with the atoms relaxed from where r²SCAN left them after a search in PBEsol, and corrected for its size, with r²SCAN's changes of energy in a larger supercell of 184 atoms", "program": "Our DFT code, after the semilocal runs in VASP 6.6.1, with our own scripts for the search, the relaxations and the size correction", "known_error": "As it's run here, against 9 measured levels of interstitials (all in Si or Ge), this method was 0.23 eV off on average, or 20% of the gap (54% at worst), and mostly too high, where guessing mid-gap is 26% off. Any that it didn't find in the gap (2) count as at its edge. That missed our pass mark, since it lacked over a fifth of the levels. It gave no value for 1 more. The tests of the method as it's run here weren't blind: the calculation, and our rules for which values count, were refined after results on those cases had been seen, though nothing was fitted to them."}, "values": {"host_band_gap_eV": 3.34, "stable_charges": [2, 0, -1], "further_charges_may_be_stable": true, "transition_levels": [{"charges": "+2/0", "above_valence_band_eV": 2.44, "below_conduction_band_eV": 0.9}, {"charges": "0/-1", "above_valence_band_eV": 3.27, "below_conduction_band_eV": 0.07}]}}}, "formation_energy_from_the_elements_in_mid_gap": {"about": "The guest comes from its element at 0 K, and any atom that it replaces returns to its own, so no compound limits their chemical potentials. The Fermi level is in the middle of HSE06's gap, and each method has its own lowest charge there. The elements have r²SCAN's structures and magnetic orders in each method, but for weak moments and moves worth under 0.05 eV, and any change that r²SCAN found in a larger supercell is added in each. Unless it's noted otherwise, the r²SCAN and rev-vdW-DF2 values are VASP's, shifted by our DFT code's difference from it on single points in r²SCAN. The HSE06 value comes from the same code and supercells as its levels, with no dispersion forces. The rev-vdW-DF2 value comes from single points in VASP on r²SCAN's structures and spins, at each charge within 0.5 eV of the lowest in r²SCAN. HSE06's and rev-vdW-DF2's formation energies haven't been checked against measurements. HSE06's value rests on elemental Mn, and a hybrid is poorly suited to a magnetic metal.", "r²SCAN": {"program": "VASP, shifted towards our DFT code", "charge": 1, "energy_eV": 5.0}, "HSE06": {"program": "our DFT code", "charge": 1, "energy_eV": 5.02, "by_charge_with_fermi_level_at_valence_band_top_eV": {"+2": 2.49, "+1": 3.45, "0": 6.01, "−1": 8.75}}, "rev-vdW-DF2": {"program": "VASP, shifted towards our DFT code", "charge": 1, "energy_eV": 4.73}, "agreement": {"on_the_sign": "they agree", "spread_eV": 0.29, "spread_as_percent_of_the_mean_size": 6}}, "explaining_quantities": {"about": "These are for the first supercell, and the charges that came out stable, except those whose energy is only an estimate. Each functional relaxes from the last one's structure, and stops once it's predicted to gain under 8 meV more (16 in r²SCAN, after its first step), so distances may be a few hundredths of an Å off its own minimum, or still the last one's. One k-point can split bonds that should be equal, by as much as 6% for a soft centre in a narrow gap, and so a splitting of that size doesn't show a real distortion. A guest's move off its site may be false too. Orbitals are Kohn–Sham ones at the supercell's one k-point, which misses the band edges, and count from that functional's own valence-band top with no correction for the cell's charge, so they aren't transition levels. The nearest atoms needn't all be bonded.", "host_band_edges_on_r²SCAN's_structure_with_the_mean_potentials_aligned": {"r²SCAN": {"valence_band_top_eV": 0.0, "conduction_band_bottom_eV": 2.61}, "HSE06": {"valence_band_top_eV": -0.48, "conduction_band_bottom_eV": 2.66}}, "host_static_permittivity_in_r²SCAN_principal_values": [9.8, 9.8, 10.4], "r²SCAN": {"moments_and_shares": "within VASP's atomic spheres", "by_charge": {"+1": {"nearest_atoms_Å": {"Si": [2.09, 2.09, 2.09, 2.56, 2.57, 2.57], "C": [2.16, 2.16, 2.16, 2.22, 2.22, 2.22]}, "largest_move_of_a_host_atom_Å": 0.18, "the_cell's_moment_μB": 0, "highest_filled_orbital": {"eV": 0.74, "percent_on_the_guest": 83}, "lowest_empty_orbital": {"eV": 2.69, "percent_on_the_guest": 58}}, "0": {"nearest_atoms_Å": {"C": [1.94, 1.94, 2.03, 2.06], "Si": [2.27, 2.27, 2.28, 2.29, 2.29, 2.3]}, "largest_move_of_a_host_atom_Å": 0.15, "the_cell's_moment_μB": 3, "moment_on_the_guest_μB": 2.17, "highest_filled_orbital": {"eV": 1.47, "percent_on_the_guest": 62}, "lowest_empty_orbital": {"eV": 2.24, "percent_on_the_guest": 69}}, "-1": {"nearest_atoms_Å": {"C": [1.89, 2.06, 2.06, 2.07], "Si": [2.21, 2.21, 2.24, 2.26, 2.28, 2.28]}, "largest_move_of_a_host_atom_Å": 0.15, "the_cell's_moment_μB": 2, "moment_on_the_guest_μB": 1.37, "highest_filled_orbital": {"eV": 1.68, "percent_on_the_guest": 69}, "lowest_empty_orbital": {"eV": 2.55, "percent_on_the_guest": 61}}}}, "HSE06": {"moments_and_shares": "Hirshfeld's and Voronoi's, in our DFT code", "by_charge": {"+1": {"nearest_atoms_Å": {"Si": [2.1, 2.1, 2.1, 2.58, 2.58, 2.58], "C": [2.16, 2.16, 2.16, 2.2, 2.2, 2.2]}, "largest_move_of_a_host_atom_Å": 0.18, "the_cell's_moment_μB": 0, "highest_filled_orbital": {"eV": 0.29, "percent_on_the_guest": 59}, "lowest_empty_orbital": {"eV": 3.38, "percent_on_the_guest": 7}}, "0": {"nearest_atoms_Å": {"C": [1.93, 1.94, 2.02, 2.05], "Si": [2.28, 2.28, 2.28, 2.29, 2.3, 2.3]}, "largest_move_of_a_host_atom_Å": 0.16, "the_cell's_moment_μB": 3, "moment_on_the_guest_μB": 2.27, "highest_filled_orbital": {"eV": 1.68, "percent_on_the_guest": 35}, "lowest_empty_orbital": {"eV": 3.27, "percent_on_the_guest": 22}}, "-1": {"nearest_atoms_Å": {"C": [1.88, 2.05, 2.05, 2.06], "Si": [2.22, 2.22, 2.25, 2.26, 2.28, 2.28]}, "largest_move_of_a_host_atom_Å": 0.14, "the_cell's_moment_μB": 2, "moment_on_the_guest_μB": 1.49, "highest_filled_orbital": {"eV": 1.77, "percent_on_the_guest": 41}, "lowest_empty_orbital": {"eV": 3.39, "percent_on_the_guest": 19}}}}, "DD-RSH-CAM": {"moments_and_shares": "Hirshfeld's and Voronoi's, in our DFT code", "by_charge": {"0": {"nearest_atoms_Å": {"C": [1.94, 1.95, 2.02, 2.04], "Si": [2.29, 2.3, 2.3, 2.31, 2.32, 2.32]}, "largest_move_of_a_host_atom_Å": 0.17, "the_cell's_moment_μB": 3, "moment_on_the_guest_μB": 3.02, "highest_filled_orbital": {"eV": 2.19, "percent_on_the_guest": 24}, "lowest_empty_orbital": {"eV": 3.61, "percent_on_the_guest": 12}}, "-1": {"nearest_atoms_Å": {"C": [1.95, 1.99, 2.0, 2.01], "Si": [2.28, 2.28, 2.28, 2.29, 2.29, 2.29]}, "largest_move_of_a_host_atom_Å": 0.13, "the_cell's_moment_μB": 2, "moment_on_the_guest_μB": 2.83, "highest_filled_orbital": {"eV": 2.56, "percent_on_the_guest": 22}, "lowest_empty_orbital": {"eV": 3.68, "percent_on_the_guest": 3}}}}}, "structure": {"host": {"relaxed_in": "r²SCAN", "relaxed_by": "our DFT code", "cell": {"a": 3.078, "c": 10.077}, "sites": [["Si", "2a", 0, 0, 0], ["Si", "2b", "1/3", "2/3", 0.2501], ["C", "2a", 0, 0, 0.1874], ["C", "2b", "1/3", "2/3", 0.4381]], "starting_structure": "a calculated one from the Alexandria database"}, "defect_in_r²SCAN": {"supercell_vectors_Å": [[0.0, 0.0, 10.077], [9.233, 5.331, 0.0], [0.0, 10.662, 0.0]], "the_16_nearest_atoms_from_the_guest_by_charge_Å": {"+2": [["C", -1.54, 0.89, 1.14], ["C", 1.53, 0.88, 1.14], ["C", 0.0, -1.77, 1.14], ["Si", -1.69, 0.98, -0.84], ["Si", 1.69, 0.98, -0.84], ["Si", 0.0, -1.96, -0.84], ["C", 0.0, 1.77, -1.36], ["C", -1.53, -0.88, -1.36], ["C", 1.53, -0.89, -1.37], ["Si", 0.0, 1.84, 1.81], ["Si", -1.59, -0.92, 1.81], ["Si", 1.59, -0.92, 1.81], ["Si", 0.0, 3.57, -0.74], ["Si", 3.09, -1.78, -0.74], ["Si", -3.09, -1.79, -0.74], ["Si", -1.53, -0.89, -3.29]], "+1": [["Si", -1.68, 0.97, -0.77], ["Si", 1.69, 0.97, -0.77], ["Si", 0.0, -1.95, -0.77], ["C", -1.56, 0.9, 1.18], ["C", 0.0, -1.81, 1.18], ["C", 1.57, 0.9, 1.18], ["C", -1.53, -0.89, -1.34], ["C", 0.0, 1.77, -1.33], ["C", 1.54, -0.89, -1.33], ["Si", -1.57, -0.91, 1.82], ["Si", 0.0, 1.81, 1.82], ["Si", 1.57, -0.91, 1.82], ["Si", -3.08, -1.78, -0.71], ["Si", 0.0, 3.56, -0.71], ["Si", 3.08, -1.78, -0.71], ["Si", -1.53, -0.88, -3.25]], "0": [["C", -0.01, 0.02, -1.94], ["C", -1.59, -0.91, 0.65], ["C", 0.02, 1.91, 0.68], ["C", 1.69, -0.95, 0.7], ["Si", 1.61, 0.91, 1.31], ["Si", 0.09, -1.83, 1.34], ["Si", 1.67, -0.93, -1.24], ["Si", -1.63, -0.93, -1.32], ["Si", -1.57, 0.98, 1.35], ["Si", 0.02, 1.91, -1.27], ["C", -1.53, -2.68, -1.88], ["C", 0.03, -3.56, 0.65], ["C", 1.58, -2.67, -1.87], ["C", -3.1, 0.03, -1.88], ["C", -3.07, 1.81, 0.65], ["C", -1.54, 2.71, -1.87]], "-1": [["C", -1.55, -0.9, 0.6], ["C", 0.08, 1.96, 0.62], ["C", 1.74, -0.91, 0.62], ["C", 0.07, 0.04, -2.07], ["Si", 0.14, -1.81, 1.26], ["Si", -1.5, 1.03, 1.26], ["Si", -1.51, -0.87, -1.41], ["Si", 1.64, 0.94, 1.23], ["Si", 0.07, 1.85, -1.32], ["Si", 1.64, -0.86, -1.32], ["C", -1.47, 0.94, 3.13], ["C", 0.09, -1.75, 3.13], ["C", -3.02, 1.84, 0.58], ["C", 0.09, -3.54, 0.58], ["C", -3.03, 0.04, -1.96], ["C", -1.47, -2.65, -1.96]]}}}, "notes": {"on all the methods": ["Charges from +5 to −3 were calculated, in a supercell of 96 atoms whose images lie 10.1 Å apart. There, at one mean-value k-point, away from Γ, VASP relaxed 142 defect structures with PBEsol, and then, with r²SCAN, the best at each charge that the defect held. A relaxation stops, often at its first step in the second functional, once it is predicted to gain under 4 meV more in the first or 8 meV in the second (16 after its first step), and that gain is counted. One that runs out of steps may have up to 50 meV left. The size correction (after Kumagai and Oba) uses a static permittivity of 9.8 to 10.4 by axis. Of the structures in PBEsol, 72 began from random places, at charges of +3, +2, +1, 0, −1 and −2, and two of these came to no usable end. Where PBEsol left other forms near the best there, the lowest few were relaxed in r²SCAN too. Last, six in PBEsol began from the best structure of a nearby charge. That stage found no clearly lower state that is counted.", "Only its likeliest places and some random ones were calculated, so a lower one may have been missed.", "A guest that takes a host atom's site, and leaves that atom between the others, can count as this defect too, but the search often misses such forms. The values aren't compared with those of the two as separate defects, which may cost less.", "Only the nearest neighbours are listed, so longer bonds may be left out.", "Every value leaves out spin–orbit coupling, which in r²SCAN hardly changes the host's gap.", "The host was relaxed with its symmetry kept. On a coarser k-mesh that both codes took, VASP's gap with the supercell's PAW files differs from our DFT code's in HSE06 by +0.004 eV (+0.1%), and in DD-RSH-CAM by +0.027 eV (+0.8%).", "DD-RSH-CAM's share of exact exchange comes from the electronic permittivity in r²SCAN, and wasn't made self-consistent. Fitted to the screening in the random-phase approximation on r²SCAN's bands, its inverse range is 1.45 Å⁻¹.", "The search can still miss a lower structure. In 91 settled defects of a random sample, twelve further random starting structures at each charge that they held lowered the least energy at some Fermi level by over 0.1 eV in 11, in r²SCAN's first supercell. The median of those falls was 0.4 eV (17% of the gap), and the largest 1.9 eV. Counting unstable charges too, 27 of 424 states fell by over 0.1 eV. This record's values include no such further random structures.", "To scale any error here, 0.1 eV is 3.2% of this crystal's gap in HSE06. The tests and other runs of ours that the methods' notes cite mostly used earlier builds of the programs."], "on r²SCAN": ["Aligned by the mean electrostatic potential, HSE06's valence-band top lies 0.48 eV below r²SCAN's, and its conduction-band bottom 0.05 eV above r²SCAN's, whose gap is 2.61 eV with the supercell's settings. Unless it is said below, a deep level stays put while those edges move, so its depth changes by that edge's shift.", "With r²SCAN, VASP also relaxed the states that are stable or nearly so in a larger supercell, of 184 atoms whose images lie 13.0 Å apart, and corrected them likewise. That changed their energies by −0.10 eV at +3, −0.05 eV at +2, −0.03 eV at +1, +0.03 eV at 0, +0.02 eV at 0 with the electron trapped, 0.00 eV at −1 and −0.09 eV at −2. The results include those changes, while the structures and the relaxation that follows a capture are the first cell's. Any other charge takes the change of the nearest one that was repeated without a trapped carrier. Counting from the valence-band top, the first cell alone gave (+2/+1) at 0.97 eV; (+1/0) at 2.42 eV; (0/−1) at 2.62 eV.", "At a charge of +1, it has 3 Si at 2.09 Å and 6 C at 2.16 to 2.22 Å. At a charge of 0, with three unpaired electrons and 82% of the atoms' spin on one Mn, it has 4 C at 1.94 to 2.06 Å and 6 Si at 2.27 to 2.30 Å. At a charge of −1, with two unpaired electrons and 85% of the atoms' spin on one Mn, it has 4 C at 1.89 to 2.07 Å and 6 Si at 2.21 to 2.28 Å.", "From its element at 0 K, whatever else that would form, it costs 0.39 eV less.", "Of that relaxation, 0.10 eV is the correction for the cell's size, mostly for the ions' polarisation beyond it. The motion and its forces are only those within the cell. By the forces that set off that motion, the phonons' mean energy is 93 meV, and so the Huang–Rhys factor is 3.1. That makes the band 0.39 eV wide at half its height in the cold, and 0.40 eV at 300 K. The two states' parabolas cross 3.0 eV up, which is the classical barrier to capture without light. Any error in HSE06's gap passes into these energies. Stiff modes rule the phonons' mean energy, so the Huang–Rhys factor is a lower bound. This isn't the light of a transition within Mn's own d or f shells, which wasn't calculated. In our tests of an earlier version of this method in GaN, emission peaks were 0.15 to 0.9 eV too low, or 4 to 26% of its gap.", "Where Mn has a partly filled d or f shell, its levels are less sure, since r²SCAN misplaces such a shell. At a charge of +4 a state with one unpaired electron lay lowest in PBEsol, but had some of its charge in a band. So the one that was kept, with three unpaired electrons, may be an excited state, and that charge more stable than it seems.", "No formation energy is given at a charge of +5, where the spin that lay lowest in PBEsol had some of its charge in a band, so that the one that was kept may be an excited state.", "The size correction reaches 3.6 eV in the first supercell, so the energy at a charge of +4 and +3 is less sure. The charge 0 is stable by only 0.05 eV, which is within this method's error, so it may not be stable at all. HSE06 often makes so wide a gap too narrow, by a few tenths of an eV or, in the widest, by over 2 eV, so levels may lie further from one edge or both than is given, and one just inside the true gap may be missed. The edges' error also passes into the formation energies of charged states, and of those with a shallow or localised carrier.", "The chemical potentials rest on energies at 0 K in r²SCAN, by our DFT code, of the elements, the host and any competing phases, each relaxed within its symmetry and searched for lower magnetic states in small cells. Those phases were picked from lists of known and predicted crystals by earlier calculations and learned potentials' estimates, so one may have been missed. Unmeasured cells that seem to be only the host with a little of the guest weren't counted."], "on HSE06": ["Our DFT code then relaxed the perfect cell and 14 of the defect's structures in HSE06, on the same lattice. The perfect cell's atoms hardly moved. The valence-band top and the gap of 3.14 eV are HSE06's by our DFT code for the crystal's own cell, whose atoms were relaxed likewise, but on a k-mesh and with its symmetry kept. That hardly changed the gap.", "At each structure's end our DFT code searched for a lower electronic state, with the net spin free. The atoms were held in that search, so it can miss a state that is lower only once they have moved. For the states that count it found none more than 0.03 eV lower.", "With r²SCAN, VASP also relaxed the states that are stable or nearly so in a larger supercell, of 184 atoms whose images lie 13.0 Å apart, and corrected them likewise. That changed their energies by −0.10 eV at +3, −0.05 eV at +2, −0.03 eV at +1, +0.03 eV at 0, 0.00 eV at −1 and −0.09 eV at −2. HSE06 wasn't run in that cell, and its energies at those charges are given the same changes. Any other charge takes the change of the nearest one that was repeated without a trapped carrier. Where its own electron is spread and not trapped, that state takes the change of the one without it.", "As the Fermi level rises through the gap, the defect's charge goes from +2 to +1, then 0, then −1. (+2/+1) lies 0.96 eV above the valence-band top and 2.18 eV below the conduction-band bottom. (+1/0) lies 2.56 eV above the valence-band top and 0.58 eV below the conduction-band bottom. (0/−1) lies 2.74 eV above the valence-band top and 0.40 eV below the conduction-band bottom.", "At a charge of +1, it has 3 Si at 2.10 Å and 6 C at 2.16 to 2.20 Å. At a charge of 0, with three unpaired electrons and 74% of the atoms' spin on one Mn, it has 4 C at 1.93 to 2.05 Å and 6 Si at 2.28 to 2.30 Å. At a charge of −1, with two unpaired electrons and 72% of the atoms' spin on one Mn, it has 4 C at 1.88 to 2.06 Å and 6 Si at 2.22 to 2.28 Å.", "The defect's own relaxation in HSE06 gained 0.19 eV at +5, 0.02 eV at +4, 0.02 eV at +3, 0.02 eV at +2, 0.01 eV at +1, 0.00 eV at 0, 0.01 eV at −1, 0.01 eV at −2 and 0.01 eV at −3.", "At a charge of −1 the defect can capture a hole from the valence-band top, which frees 2.74 eV. The atoms then move, by 1.2 amu^½ Å in mass-weighted distance, and give 0.37 eV to phonons, so the emission peaks at 2.37 eV. Of that relaxation, 0.10 eV is the correction for the cell's size, mostly for the ions' polarisation beyond it. The motion and its forces are only those within the cell. By the forces that set off that motion, the phonons' mean energy is 87 meV, and so the Huang–Rhys factor is 4.3. That makes the band 0.42 eV wide at half its height in the cold, and 0.44 eV at 300 K. The two states' parabolas cross 3.8 eV up, which is the classical barrier to capture without light. Any error in HSE06's gap passes into these energies. Stiff modes rule the phonons' mean energy, so the Huang–Rhys factor is a lower bound. This isn't the light of a transition within Mn's own d or f shells, which wasn't calculated. This hybrid's light, as it's calculated here, wasn't checked against measurement.", "Where Mn has a partly filled d or f shell, its levels are less sure, since its starting structures and spins come from semilocal functionals, and a hybrid too can misplace such a shell.", "The charge 0 is stable by only 0.09 eV, which is within this method's error, so it may not be stable at all. HSE06 often makes so wide a gap too narrow, by a few tenths of an eV or, in the widest, by over 2 eV, so levels may lie further from one edge or both than is given, and one just inside the true gap may be missed."], "on DD-RSH-CAM": ["Our DFT code then relaxed the perfect cell and 14 of the defect's structures in DD-RSH-CAM, on the same lattice. The perfect cell's atoms hardly moved. The valence-band top and the gap of 3.34 eV are DD-RSH-CAM's by our DFT code for the crystal's own cell, whose atoms were relaxed likewise, but on a k-mesh and with its symmetry kept. That hardly changed the gap. DD-RSH-CAM's share of exact exchange falls from 100% at short range to 15% at long range, which is the inverse of the crystal's electronic permittivity, and is half way between at 0.3 Å.", "At each structure's end our DFT code searched for a lower electronic state, with the net spin free. The atoms were held in that search, so it can miss a state that is lower only once they have moved. At a charge of +2 the state that counts is that search's, with five unpaired electrons, and lies 1.19 eV below the state with one unpaired electron from which the search began, which is part of its gain on relaxing. At a charge of −3 the state that counts is that search's, with opposed moments and no net spin, and lies 0.10 eV below the state with no net spin from which the search began, which is part of its gain on relaxing.", "With r²SCAN, VASP also relaxed the states that are stable or nearly so in a larger supercell, of 184 atoms whose images lie 13.0 Å apart, and corrected them likewise. That changed their energies by −0.10 eV at +3, −0.05 eV at +2, −0.03 eV at +1, +0.03 eV at 0, 0.00 eV at −1 and −0.09 eV at −2. DD-RSH-CAM wasn't run in that cell, and its energies at those charges are given the same changes. Any other charge takes the change of the nearest one that was repeated without a trapped carrier. Where its own electron is spread and not trapped, that state takes the change of the one without it.", "It takes more than one electron at once, but there the charge +1 lies 0.00 eV higher, so near that a negative U isn't shown. (0/−1) lies 3.27 eV above the valence-band top and 0.07 eV below the conduction-band bottom.", "In DD-RSH-CAM some of the charge is in a band at a charge of +5 and +4, so those are left out.", "The defect's own relaxation in DD-RSH-CAM gained 0.04 eV at +3, 1.21 eV at +2, 0.02 eV at +1, 0.04 eV at 0, 0.13 eV at −1, 0.02 eV at −2 and 0.12 eV at −3.", "Where Mn has a partly filled d or f shell, its levels are less sure, since its starting structures and spins come from semilocal functionals, and a hybrid too can misplace such a shell.", "The level (0/−1) lies so near the conduction-band bottom that the charge −1 may not be stable."]}, "run_times": ["HSE06 single point, with a search for lower states, in our DFT code (96 atoms): 147 s on 8 vCPUs (AMD EPYC).", "HSE06 relaxation, with a search for lower states, in our DFT code (96 atoms): 65 s on 8 vCPUs (AMD EPYC).", "HSE06 band edges of the host in our DFT code, 2 runs (8 atoms): 6 to 9 s each on 16 vCPUs (AMD EPYC).", "HSE06 relaxation of the host's own cell in our DFT code (8 atoms): 11 s on 8 vCPUs (AMD EPYC).", "HSE06 relaxation, with a search for lower states, in our DFT code, 14 runs (97 atoms): 14 to 30 s each on one H200.", "DD-RSH-CAM single point, with a search for lower states, in our DFT code (96 atoms): 237 s on 8 vCPUs (AMD EPYC).", "DD-RSH-CAM relaxation, with a search for lower states, in our DFT code (96 atoms): 75 s on 8 vCPUs (AMD EPYC).", "DD-RSH-CAM band edges of the host in our DFT code, 2 runs (8 atoms): 7 to 9 s each on 16 vCPUs (AMD EPYC).", "DD-RSH-CAM relaxation of the host's own cell in our DFT code (8 atoms): 19 s on 8 vCPUs (AMD EPYC).", "DD-RSH-CAM relaxation, with a search for lower states, in our DFT code, 14 runs (97 atoms): 27 to 75 s each on one H200.", "HSE06 single point, with a search for lower states, in our DFT code (97 atoms): 21 s on one H200.", "HSE06 single point of a reference in our DFT code (29 atoms): 1,028 s on 8 vCPUs (Intel Xeon).", "r²SCAN single point, with a search for lower states, in our DFT code, 5 runs (96 to 97 atoms): 35 to 160 s each on 8 vCPUs (AMD EPYC, Intel Xeon).", "r²SCAN single point of a reference in our DFT code (29 atoms): 75 s on 8 vCPUs (AMD EPYC).", "G₀W₀ of the host in our DFT code (8 atoms): 8 s on 16 vCPUs (AMD EPYC).", "G₀W₀ of a doped supercell in our DFT code (97 atoms): 41 s on 16 vCPUs (AMD EPYC)."]}